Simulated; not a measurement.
{"formula": "Ge", "space_group": "Fd-3m", "property": "relaxed structure and ground state", "method": {"name": "MS2", "program": "VASP 6.6.1", "in_general": "The crystal is relaxed with density functional theory in VASP, a plane-wave PAW code, using MS2, a meta-GGA functional, with spin. DFT starts from a learned potential's guess (PET-MAD or PET-OMat) where that lies near the starting structure, and from the starting structure too where the guess goes far. A few collinear magnetic orders are tried wherever a moment survives, and the relaxation keeps the starting symmetry unless such an order lowers it. All this is at 0 K, for perfectly ordered crystals, without zero-point energy, spin–orbit coupling, a Hubbard U or long-range dispersion forces. VASP gives the energies, forces and stresses, and our own optimiser moves the atoms and the cell, with the stress corrected for the finite cutoff. In our tests, runs on one structure settled in states up to 0.17 eV per atom apart, and volumes were up to 8% too small."}, "values": {"volume_Å3_per_atom": 22.4, "density_g_per_cm3": 5.38, "formation_energy_eV_per_atom": 0.0, "band_gap_eV": 0.58, "least_direct_gap_eV": 0.71, "magnetic_order": "none"}, "structure": {"origin_choice": 2, "cell": {"a": 5.638}, "sites": [["Ge", "8a", 0.125, 0.125, 0.125]], "relaxed_in": "MS2", "starting_structure": "a measured one from the Crystallography Open Database", "before_relaxation": {"space_group": "Fd-3m", "origin_choice": 2, "cell": {"a": 5.658}, "sites": [["Ge", "8a", 0.125, 0.125, 0.125]]}}, "measured": ["Measured at 298 K: a = 5.658 Å (Hom et al., Journal of Applied Crystallography, 1975; COD 9011999). The relaxed volume is 1.1% smaller."], "notes_on_the_results": {"notes": ["Relaxed Ge: space group Fd-3m, 2 atoms in the primitive cell, 22.40 Å³ per atom, 5.38 g/cm³", "Neighbours: Ge has 4 Ge at 2.44 Å [tetrahedron].", "Formation energy: 0.000 eV per atom, from Ge (space group Fd-3m).", "Magnetism: no moments survive from a start with parallel spins.", "Band gap (MS2): 0.58 eV, indirect, from Γ to L. The least direct gap is 0.71 eV, at Γ."]}, "run_times": {"this_calculation": ["VASP, MS2 single point, 2 runs (2 atoms): 30 s (5×5×5 k-mesh, spin-polarised, light settings) and 41 s (432 k-points) on 4 vCPUs (Intel Xeon).", "The learned potential PET-OMat, finite-difference Hessian to precondition DFT's relaxation (2 atoms): 7 s on 4 vCPUs (Intel Xeon).", "VASP, MS2 relaxation (2 atoms, 6×6×6 k-mesh, 3 steps): 77 s on 4 vCPUs (Intel Xeon).", "VASP, MS2 single point with band energies (2 atoms, 432 k-points, bands at 131 k-points): 3.6 min on 4 vCPUs (AMD EPYC).", "Together these used 25 vCPU-minutes."]}}